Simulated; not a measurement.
{"formula": "Rh4AuZn5", "space_group": "P4/mmm", "property": "relaxed structure and formation energy", "method": {"name": "r²SCAN", "program": "dft", "known_error": "On alloys and other crystals with few anions or none in our tests, it missed measured formation enthalpies by 0.05 eV per atom and volumes by 1.5% on average. Its competing phases and elements may have used any of our builds. Put on one zero, their energies agreed within 0.13 meV per atom in nine of ten, but about one magnetic run in fifty ended in another state."}, "notes": ["A learned potential took the relaxation's first steps, and DFT finished it. No distortion of lower symmetry was looked for, except any that an order of spins or orbitals brings, so the crystal may be unstable against one.", "The values with spin–orbit coupling rest on a further run, with no atom moved. All the others leave it out.", "The hull is built from a list of measured and predicted phases of these elements, in the same method. Most of those were relaxed by a learned potential and then loosely by DFT, which in a few left the potential's cell as it was.", "In our tests the cohesive energies of 22 transition metals missed by 0.4 eV per atom on average, and a compound carries its elements' errors in proportion.", "The states at the Fermi level are averaged over about 0.1 eV.", "A label such as Rh1 counts that element's sites, in the structure's order.", "The formation energy is relative to fcc Rh, fcc Au and hcp Zn.", "Our list of phases has no other structure of this formula, so none was compared."], "structure": {"cell": {"a": 3.041, "c": 14.833}, "sites": [["Rh", "2g", 0, 0, 0.2043], ["Rh", "2g", 0, 0, 0.4019], ["Au", "1a", 0, 0, 0], ["Zn", "1d", 0.5, 0.5, 0.5], ["Zn", "2h", 0.5, 0.5, 0.1124], ["Zn", "2h", 0.5, 0.5, 0.3047]], "relaxed_in": "r²SCAN", "before_relaxation": {"source": "a calculated one from the Alexandria database", "space_group": "P4/mmm", "cell": {"a": 3.078, "c": 15.041}, "sites": [["Rh", "2g", 0, 0, 0.2046], ["Rh", "2g", 0, 0, 0.4018], ["Au", "1a", 0, 0, 0], ["Zn", "1d", 0.5, 0.5, 0.5], ["Zn", "2h", 0.5, 0.5, 0.1129], ["Zn", "2h", 0.5, 0.5, 0.3051]]}}, "values": {"formation_energy_eV_per_atom": -0.421, "energy_above_hull_meV_per_atom": 21, "cohesive_energy_eV_per_atom": 3.68, "band_gap_eV": 0.0, "states_at_fermi_level_per_eV_per_atom": 0.34, "unenhanced_sommerfeld_coefficient_mJ_per_K2_per_mol_of_atoms": 0.8, "density_g_per_cm3": 11.32, "volume_Å3_per_atom": 13.72, "magnetic_order": "none", "formation_energy_with_spin_orbit_eV_per_atom": -0.421, "band_gap_with_spin_orbit_eV": 0.0, "states_at_fermi_level_with_spin_orbit_per_eV_per_atom": 0.34, "dimensions_of_bonding": 3, "is_polar": false, "nearest_neighbours_Å": {"Rh–Zn": 2.55, "Au–Zn": 2.72}, "neighbours": {"Rh1": "8 Zn (4 at 2.55 and 4 at 2.62 Å), 5 Rh (1 at 2.93 and 4 at 3.04 Å) and 1 Au at 3.03 Å", "Rh2": "8 Zn (4 at 2.59 and 4 at 2.60 Å) and 6 Rh (1 at 2.91, 1 at 2.93 and 4 at 3.04 Å)", "Au": "8 Zn at 2.72 Å, 2 Rh at 3.03 Å and 4 Au at 3.04 Å", "Zn1": "8 Rh at 2.60 Å and 6 Zn (2 at 2.90 and 4 at 3.04 Å)", "Zn2": "4 Rh at 2.55 Å, 4 Au at 2.72 Å and 5 Zn (1 at 2.85 and 4 at 3.04 Å)", "Zn3": "8 Rh (4 at 2.59 and 4 at 2.62 Å) and 6 Zn (1 at 2.85, 1 at 2.90 and 4 at 3.04 Å)"}, "lowest_mixture_of_other_formulas": [{"formula": "Rh5AuZn6", "space_group": "Immm", "share_of_atoms": 0.8, "formation_energy_eV_per_atom": -0.444, "structure_is_from": "Alexandria"}, {"formula": "Rh2AuZn3", "space_group": "Cmmm", "share_of_atoms": 0.2, "formation_energy_eV_per_atom": -0.436, "structure_is_by_analogy": true}], "energy_above_that_mixture_meV_per_atom": 21}, "notes_on_the_results": {"notes": ["No lower state came from starting with parallel or opposed spins."]}, "run_times": {"relaxation_and_ground_state": ["The learned potential PET-MAD, first guess at the structure, which DFT may not use (10 atoms): 10 s on 4 vCPUs (Intel Xeon).", "r²SCAN single point, 10 runs: from 9 s (10 atoms, 256 k-points, light settings) to 38 s (20 atoms, 128 k-points, spin-polarised, light settings) on 4 vCPUs (AMD EPYC), summing to 3.2 min.", "r²SCAN single point (20 atoms, 128 k-points, spin-polarised, light settings): 16 s on 16 vCPUs (AMD EPYC).", "r²SCAN relaxation (10 atoms, 288 k-points, 5 steps): 21 s on 4 vCPUs (AMD EPYC).", "r²SCAN relaxation (10 atoms, 676 k-points, 4 steps): 11 s on 16 vCPUs (AMD EPYC).", "r²SCAN single point with band energies (10 atoms, 324 k-points, bands at 169 k-points): 11 s on 16 vCPUs (AMD EPYC).", "r²SCAN single point with density of states (10 atoms, 162 k-points, 1,296-point k-mesh for the density of states): 23 s on 4 vCPUs (AMD EPYC).", "r²SCAN+SOC single point with density of states (10 atoms, 162 k-points, 1,296-point k-mesh for the density of states): 23 s on 16 vCPUs (AMD EPYC).", "Together these used 33 vCPU-minutes."]}}